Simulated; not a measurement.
{"subject": "Diffusion of N along the Σ11 (113)[1-10] symmetric tilt boundary of W (bcc)", "series": ["Solutes and the host's own atoms diffusing along the Σ11 (113)[1-10] symmetric tilt boundary of W (bcc), in which the moving element changes", "Diffusion of N along grain boundaries of W (bcc), in which the boundary changes", "Diffusion of N along the Σ11 (113)[1-10] symmetric tilt boundary of metals, in which the host changes"], "method": "Plane-wave PAW r²SCAN, at a cutoff of 510 eV, with no spin–orbit coupling, zero-point energy, tunnelling or entropy. The periodic cell has 168 sites and one defect, 10.0 Å from its images. Its size is fixed, as are the atoms at its second boundary, 13.7 Å away. The perfect crystal's cell has 128 sites, and meshes that are about as dense. A learned potential proposed the defect's forms and the hops between them, some of several atoms at once, within about 4.5 Å of the boundary. An optimiser of ours then relaxed on r²SCAN's forces the forms that might be lowest, and the forms and saddles of the lowest routes, aiming at 0.03 eV/Å, on 4 k-points and with a Gaussian smearing of 0.25 eV. Those runs had no spin. Hops in which atoms pass from site to site in a ring round the cell were left out. Each relaxed hop was traced from end to end, in steps that move no atom by more than about 1 Å, so a short one may have no points but its ends and its top. No frequencies were calculated. Each energy is a single point on 21 k-points, with a search for lower electronic states, extrapolated from a smearing of 0.15 eV. There the program solves a few k-points and interpolates to the rest, and the search's trials take a coarser mesh. The other methods are such single points on r²SCAN's deciding structures, on 21 k-points, scaled to their own volume of W: PBEsol (480 eV, lengths × 0.9952) and RPBE (480 eV, lengths × 1.0091). Lengths, charges and moments are r²SCAN's. A route is a chain of hops that carries N on without end, at least partly along the named direction, and its migration barrier is its highest point over that defect's lowest form. Each activation energy counts from the lowest state in its own cell, so where the boundary binds the mover it can have a higher one than the crystal and still carry more. An activation energy adds the cost of forming that defect from the lowest state of N in the same cell, with the host's atoms taken from or given to the perfect crystal. N was made to travel only as an interstitial.", "known_errors": "In random cases without a gap, a second search, twice as hard and on another potential, changed the easiest direction's value by 0.03 eV on average (2% of the mean value), and by over 0.1 eV in 4 of 32, and the other direction's by 0.02 eV on average (1% of the mean value), and by over 0.1 eV in 3 of 32. In tests, mostly of metals' grain boundaries, a new search in a cell of about twice the area changed the easiest direction's value by 0.15 eV on average (8% of the mean value), and by over 0.1 eV in 7 of 12, and the other direction's by 0.13 eV on average (6% of the mean value), and by over 0.1 eV in 3 of 11. One ordered boundary or interface at 0 K isn't a real one, which is more disordered and has many routes.", "lab_check": "This sort missed its lab check, of activation energies in metals. Differences between guests in one metal were off by 0.41 eV, or 148% of their measured size. Differences between metals' self-diffusion were off by 0.50 eV, or 54% of their measured size. Most guests' measurements are of the triple product, which includes segregation, and were compared with the route's top over the guest in the perfect crystal. The median of three of our higher-energy boundaries stood for a polycrystal. Each was taken in its easiest direction, though a real polycrystal needs the harder ones too.", "clean_boundary": {"method": "r²SCAN", "crystal": "bcc", "sigma": 11, "disorientation_deg": 50.48, "energy_J_m2": 2.599, "excess_volume_A": 0.32, "work_of_separation_J_m2": 5.39, "roomiest_hole_radius_A": 2.25, "roomiest_hole_radius_in_the_bulk_A": 1.77, "repeat_in_coincidence_cells": 1, "found_by": "A search of 2,566 trials on interatomic potentials, ranked by the learned PET-MAD, varied the grains' slide, the boundary's number of atoms and its repeat, at the crystal's composition. r²SCAN relaxed the lowest candidates, and this is the lowest of those that ended soundly, or the simplest that ties with it."}, "in_the_perfect_crystal": [{"defect": "N on a site", "searched": {"PET-MAD": {"starts": 5, "forms": 1}, "r²SCAN": {"forms": 1}}, "forms": [{"form": "A", "N": {"neighbours_A": {"W": [2.04, 2.14, 2.14, 2.14, 2.15]}, "next_atom_beyond_those_A": 3.46, "Voronoi_volume_A3": 13.1, "from_the_nearest_W_site_A": 1.36, "Bader_charge_e": -1.5}, "over_the_lowest_form_eV": {"r²SCAN": 0.0}}], "lowest_form_over_the_lowest_state_of_N_here_eV": {"r²SCAN": 0.93, "PBEsol": 0.8, "RPBE": 0.73}}, {"defect": "N as an interstitial", "searched": {"PET-MAD": {"starts": 18, "forms": 1, "paths": 9}, "r²SCAN": {"forms": 1, "paths": 1}}, "forms": [{"form": "A", "N": {"neighbours_A": {"W": [1.91, 1.91, 2.21, 2.21, 2.21, 2.21]}, "next_atom_beyond_those_A": 3.56, "Voronoi_volume_A3": 9.4, "Bader_charge_e": -1.66}, "over_the_lowest_form_eV": {"r²SCAN": 0.0}}], "lowest_form_over_the_lowest_state_of_N_here_eV": {"r²SCAN": 0.0, "PBEsol": 0.0, "RPBE": 0.0}, "main_hops": [{"hop": 1, "between_forms": ["A", "A"], "atoms_that_move_A": [["N", 1.59]], "N_at_the_top": {"neighbours_A": {"W": [1.95, 1.95, 1.95, 1.95]}, "next_atom_beyond_those_A": 2.89, "Voronoi_volume_A3": 10.0, "Bader_charge_e": -1.54}, "top_over_its_two_ends_eV": {"r²SCAN": [0.82, 0.82]}, "top_over_the_lowest_form_eV": {"r²SCAN": 0.82}}], "lowest_route_in_any_direction": {"hops_in_a_repeat": 2, "repeat_A": 3.17, "highest_hop": 1, "migration_barrier_eV": {"r²SCAN": 0.82, "PBEsol": 0.76, "RPBE": 0.68}}}], "at_the_boundary": [{"defect": "N on a site", "searched": {"PET-MAD": {"starts": 34, "forms": 18}, "r²SCAN": {"forms": 1}}, "forms": [{"form": "A", "N": {"height_A": 0.07, "neighbours_A": {"W": [2.04, 2.1, 2.12, 2.14, 2.16]}, "next_atom_beyond_those_A": 3.44, "Voronoi_volume_A3": 12.2, "from_the_nearest_W_site_A": 1.28, "Bader_charge_e": -1.56}, "over_the_lowest_form_eV": {"r²SCAN": 0.0}}], "lowest_form_over_the_lowest_state_of_N_here_eV": {"r²SCAN": 1.12, "PBEsol": 1.12, "RPBE": 0.97}}, {"defect": "N as an interstitial", "searched": {"PET-MAD": {"starts": 133, "forms": 57, "paths": 1393}, "r²SCAN": {"forms": 29, "paths": 17, "further_tops_looked_at": 43}}, "forms": [{"form": "A", "N": {"height_A": 0.07, "neighbours_A": {"W": [2.15, 2.15, 2.18, 2.31, 2.32, 2.36, 2.37]}, "next_atom_beyond_those_A": 3.49, "Voronoi_volume_A3": 10.4, "Bader_charge_e": -1.59}, "over_the_lowest_form_eV": {"r²SCAN": 0.0}}, {"form": "B", "N": {"height_A": 1.02, "neighbours_A": {"W": [2.05, 2.05, 2.07, 2.17, 2.24]}, "next_atom_beyond_those_A": 3.2, "Voronoi_volume_A3": 12.0, "Bader_charge_e": -1.54}, "over_the_lowest_form_eV": {"r²SCAN": 0.46}}, {"form": "C", "N": {"height_A": 0.14, "neighbours_A": {"W": [1.96, 1.97, 2.05, 2.1]}, "next_atom_beyond_those_A": 2.88, "Voronoi_volume_A3": 12.0, "Bader_charge_e": -1.51}, "host_atoms_well_off_their_sites": 1, "over_the_lowest_form_eV": {"r²SCAN": 0.6}}, {"form": "D", "N": {"height_A": 1.01, "neighbours_A": {"W": [1.97, 2.02, 2.06, 2.36, 2.37]}, "next_atom_beyond_those_A": 3.11, "Voronoi_volume_A3": 12.0, "Bader_charge_e": -1.51}, "over_the_lowest_form_eV": {"r²SCAN": 0.97}}, {"form": "E", "N": {"height_A": 1.74, "neighbours_A": {"W": [1.93, 1.94, 2.07, 2.07, 2.14]}, "next_atom_beyond_those_A": 3.21, "Voronoi_volume_A3": 10.6, "Bader_charge_e": -1.59}, "over_the_lowest_form_eV": {"r²SCAN": 1.77}}, {"form": "F", "N": {"height_A": 3.44, "neighbours_A": {"W": [2.04, 2.05, 2.11, 2.12, 2.16, 2.65]}, "next_atom_beyond_those_A": 3.37, "Voronoi_volume_A3": 10.7, "Bader_charge_e": -1.57}, "host_atoms_well_off_their_sites": 1, "over_the_lowest_form_eV": {"r²SCAN": 1.92}}, {"form": "G", "N": {"height_A": 3.03, "neighbours_A": {"W": [1.92, 1.94, 2.13, 2.15, 2.21, 2.26]}, "next_atom_beyond_those_A": 3.32, "Voronoi_volume_A3": 9.3, "Bader_charge_e": -1.65}, "over_the_lowest_form_eV": {"r²SCAN": 2.38}}, {"form": "H", "N": {"height_A": 4.4, "neighbours_A": {"W": [1.92, 1.93, 2.17, 2.19, 2.19, 2.27]}, "next_atom_beyond_those_A": 3.4, "Voronoi_volume_A3": 9.4, "Bader_charge_e": -1.65}, "over_the_lowest_form_eV": {"r²SCAN": 2.53}}, {"form": "I", "N": {"height_A": 3.86, "neighbours_A": {"W": [1.91, 1.92, 2.18, 2.21, 2.22, 2.26]}, "next_atom_beyond_those_A": 3.52, "Voronoi_volume_A3": 9.4, "Bader_charge_e": -1.65}, "over_the_lowest_form_eV": {"r²SCAN": 2.78}}], "lowest_form_over_the_lowest_state_of_N_here_eV": {"r²SCAN": 0.0, "PBEsol": 0.0, "RPBE": 0.0}, "main_hops": [{"hop": 1, "between_forms": ["B", "C"], "atoms_that_move_A": [["N", 1.02]], "N_at_the_top": {"height_A": 0.56, "neighbours_A": {"W": [1.96, 1.97, 2.13]}, "next_atom_beyond_those_A": 2.48, "Voronoi_volume_A3": 12.1, "Bader_charge_e": -1.52}, "top_over_its_two_ends_eV": {"r²SCAN": [0.3, 0.17]}, "top_over_the_lowest_form_eV": {"r²SCAN": 0.76}}, {"hop": 2, "between_forms": ["B", "D"], "atoms_that_move_A": [["N", 0.91]], "N_at_the_top": {"height_A": 1.02, "neighbours_A": {"W": [1.96, 2.0, 2.1, 2.31]}, "next_atom_beyond_those_A": 2.65, "Voronoi_volume_A3": 12.3, "Bader_charge_e": -1.49}, "top_over_its_two_ends_eV": {"r²SCAN": [0.53, 0.03]}, "top_over_the_lowest_form_eV": {"r²SCAN": 1.0}}, {"hop": 3, "between_forms": ["C", "A"], "atoms_that_move_A": [["N", 1.53]], "N_at_the_top": {"height_A": 0.04, "neighbours_A": {"W": [2.0, 2.1, 2.11]}, "next_atom_beyond_those_A": 2.57, "Voronoi_volume_A3": 12.2, "Bader_charge_e": -1.44}, "top_over_its_two_ends_eV": {"r²SCAN": [0.58, 1.18]}, "top_over_the_lowest_form_eV": {"r²SCAN": 1.18}}, {"hop": 4, "between_forms": ["G", "E"], "atoms_that_move_A": [["N", 1.42]], "N_at_the_top": {"height_A": 2.48, "neighbours_A": {"W": [1.95, 1.96, 1.97, 2.05]}, "next_atom_beyond_those_A": 2.52, "Voronoi_volume_A3": 10.2, "Bader_charge_e": -1.55}, "top_over_its_two_ends_eV": {"r²SCAN": [0.57, 1.18]}, "top_over_the_lowest_form_eV": {"r²SCAN": 2.96}}, {"hop": 5, "between_forms": ["I", "F"], "atoms_that_move_A": [["N", 1.51], ["W", 0.91]], "N_at_the_top": {"height_A": 3.54, "neighbours_A": {"W": [1.96, 1.96, 1.96, 2.37, 2.38]}, "next_atom_beyond_those_A": 3.05, "Voronoi_volume_A3": 11.1, "Bader_charge_e": -1.5}, "top_over_its_two_ends_eV": {"r²SCAN": [0.27, 1.13]}, "top_over_the_lowest_form_eV": {"r²SCAN": 3.05}}, {"hop": 6, "between_forms": ["G", "H"], "atoms_that_move_A": [["N", 1.56]], "N_at_the_top": {"height_A": 3.72, "neighbours_A": {"W": [1.93, 1.98, 1.99, 2.02]}, "next_atom_beyond_those_A": 2.68, "Voronoi_volume_A3": 10.0, "Bader_charge_e": -1.54}, "top_over_its_two_ends_eV": {"r²SCAN": [1.01, 0.86]}, "top_over_the_lowest_form_eV": {"r²SCAN": 3.39}}, {"hop": 7, "between_forms": ["I", "H"], "atoms_that_move_A": [["N", 1.58]], "N_at_the_top": {"height_A": 4.13, "neighbours_A": {"W": [1.93, 1.94, 1.95, 1.98]}, "next_atom_beyond_those_A": 2.84, "Voronoi_volume_A3": 10.1, "Bader_charge_e": -1.54}, "top_over_its_two_ends_eV": {"r²SCAN": [0.92, 1.17]}, "top_over_the_lowest_form_eV": {"r²SCAN": 3.7}}], "lowest_route_along_[1-10]": {"hops_in_a_repeat": 6, "repeat_A": {"[1-10]": 4.48, "[33-2]": 0.0}, "highest_hop": 3, "migration_barrier_eV": {"r²SCAN": 1.18, "PBEsol": 1.17, "RPBE": 1.01}}, "lowest_route_along_[33-2]": {"hops_in_a_repeat": 8, "repeat_A": {"[1-10]": 2.24, "[33-2]": 7.43}, "highest_hop": 7, "migration_barrier_eV": {"r²SCAN": 3.7, "PBEsol": 3.6, "RPBE": 3.27}}}], "result": {"in the perfect crystal": {"carried_in_r²SCAN_by": "N as an interstitial", "activation_energy_eV": {"r²SCAN": 0.82, "PBEsol": 0.76, "RPBE": 0.68}}, "along [1-10]": {"carried_in_r²SCAN_by": "N as an interstitial", "activation_energy_eV": {"r²SCAN": 1.18, "PBEsol": 1.17, "RPBE": 1.01}}, "along [33-2]": {"carried_in_r²SCAN_by": "N as an interstitial", "activation_energy_eV": {"r²SCAN": 3.7, "PBEsol": 3.6, "RPBE": 3.27}}, "segregation_energy_eV_negative_if_bound": {"r²SCAN": -2.96, "PBEsol": -2.91, "RPBE": -2.66}, "easiest_top_over_the_lowest_state_in_the_perfect_crystal_eV": {"r²SCAN": -1.78, "PBEsol": -1.73, "RPBE": -1.65}, "easiest_direction_less_the_perfect_crystal_eV": {"r²SCAN": 0.36, "PBEsol": 0.41, "RPBE": 0.33}, "agreement": "The methods agree on the sign. In r²SCAN, PBEsol and RPBE the activation energy is higher along the boundary. They span 0.08 eV, or 20% of the largest.", "with_the_segregation_energy_counted": {"about": "That difference plus the segregation energy is the change in the activation energy of the flux of N, while it's dilute and in equilibrium with the perfect crystal. A strongly bound one soon fills its sites, and then gains less.", "easiest_direction_less_the_perfect_crystal_eV": {"r²SCAN": -2.6, "PBEsol": -2.5, "RPBE": -2.33}, "agreement": "The methods agree on the sign. In r²SCAN, PBEsol and RPBE that flux has a lower activation energy along the boundary. They span 0.27 eV, or 10% of the largest."}, "log10_rates": {"about": "The common logarithm of (kT/h) exp(−E/kT), per second, with that activation energy as E. The prefactor is assumed, and entropies and correlation are left out, so it may be off by a few powers of ten.", "at_100_C": {"easiest direction": {"r²SCAN": -3.0, "PBEsol": -2.9, "RPBE": -0.8, "spread": 2.2}, "perfect crystal": {"r²SCAN": 1.8, "PBEsol": 2.6, "RPBE": 3.7, "spread": 1.9}}, "at_400_C": {"easiest direction": {"r²SCAN": 4.3, "PBEsol": 4.4, "RPBE": 5.6, "spread": 1.3}, "perfect crystal": {"r²SCAN": 7.0, "PBEsol": 7.5, "RPBE": 8.1, "spread": 1.1}}}}, "structures": {"of": "N as an interstitial, at the boundary, relaxed in r²SCAN", "cell_A": [[6.7224, 7.4319, 0.0], [-6.7224, 7.4319, 0.0], [0.0, 0.0, 27.399]], "boundary_at_z_A": 13.7, "symbols": "W W W W W W W W W W W W W W W W W W W W W W W W W W W W W W W W W W W W W W W W W W W W W W W W W W W W W W W W W W W W W W W W W W W W W W W W W W W W W W W W W W W W W W W W W W W W W W W W W W W W W W W W W W W W W W W W W W W W W W W W W W W W W W W W W W W W W W W W W W W W W W W W W W W W W W W W W W W W W W W W W W W W W W W W N", "lowest_form_A": [[3.36, 1.73, 0.2], [1.12, 6.44, 1.22], [1.12, 3.72, 1.44], [1.12, 3.67, 25.86], [1.12, 6.42, 26.01], [-1.12, 7.18, 27.31], [-1.12, 4.41, 27.35], [1.12, 9.16, 0.2], [-1.12, 13.87, 1.22], [-1.12, 11.15, 1.44], [-1.12, 11.1, 25.86], [-1.12, 13.86, 26.01], [-3.36, 14.61, 27.31], [-3.36, 11.84, 27.35], [5.6, 9.16, 0.2], [3.36, 13.87, 1.22], [3.36, 11.15, 1.44], [3.36, 11.1, 25.86], [3.36, 13.86, 26.01], [1.12, 14.61, 27.31], [1.12, 11.84, 27.35], [1.12, 1.1, 2.07], [-1.12, 5.73, 2.52], [3.36, 3.06, 2.87], [3.36, 0.38, 3.46], [1.12, 5.06, 3.93], [1.12, 2.4, 4.37], [-1.12, 7.11, 4.88], [-1.12, 4.4, 5.34], [3.36, 1.73, 5.81], [1.12, 6.44, 6.29], [1.12, 3.74, 6.78], [1.12, 1.04, 7.25], [-1.12, 5.76, 7.73], [3.36, 3.08, 8.22], [3.36, 0.38, 8.66], [1.12, 5.08, 9.18], [1.12, 2.43, 9.64], [-1.11, 7.1, 10.07], [-1.12, 4.42, 10.71], [3.36, 1.75, 11.03], [1.12, 6.39, 11.45], [1.12, 3.74, 12.16], [1.12, 0.98, 12.31], [3.39, 0.22, 13.62], [3.4, 2.94, 13.63], [-1.03, 5.62, 13.65], [1.12, 1.0, 14.92], [1.12, 3.74, 15.1], [1.12, 6.38, 15.8], [3.36, 1.72, 16.22], [-1.12, 4.4, 16.56], [-1.11, 7.07, 17.17], [1.12, 2.4, 17.61], [1.12, 5.04, 18.07], [3.36, 0.34, 18.59], [3.36, 3.04, 19.04], [-1.12, 5.72, 19.52], [1.12, 1.0, 19.99], [1.12, 3.7, 20.48], [1.12, 6.4, 20.96], [3.36, 1.69, 21.44], [-1.12, 4.36, 21.92], [-1.12, 7.06, 22.37], [1.12, 2.35, 22.87], [1.12, 5.0, 23.34], [3.36, 0.34, 23.78], [3.36, 3.01, 24.42], [-1.12, 5.68, 24.74], [1.12, 1.07, 25.15], [-1.12, 8.53, 2.07], [-3.36, 13.16, 2.52], [1.12, 10.49, 2.87], [1.12, 7.81, 3.46], [-1.12, 12.49, 3.93], [-1.12, 9.83, 4.37], [-3.36, 14.54, 4.88], [-3.36, 11.84, 5.34], [1.12, 9.16, 5.81], [-1.12, 13.88, 6.29], [-1.12, 11.17, 6.78], [-1.12, 8.48, 7.26], [-3.36, 13.19, 7.74], [1.12, 10.52, 8.21], [1.12, 7.81, 8.67], [-1.12, 12.52, 9.17], [-1.12, 9.87, 9.63], [-3.37, 14.53, 10.07], [-3.36, 11.85, 10.71], [1.12, 9.2, 11.02], [-1.13, 13.8, 11.44], [-1.12, 11.2, 12.15], [-1.12, 8.46, 12.31], [1.12, 7.77, 13.62], [1.12, 10.5, 13.65], [-3.45, 13.05, 13.64], [-1.12, 8.44, 14.94], [-1.13, 11.17, 15.12], [-1.14, 13.78, 15.8], [1.12, 9.17, 16.22], [-3.36, 11.83, 16.56], [-3.37, 14.5, 17.17], [-1.12, 9.83, 17.63], [-1.12, 12.48, 18.08], [1.12, 7.78, 18.59], [1.12, 10.48, 19.04], [-3.36, 13.15, 19.52], [-1.12, 8.44, 19.99], [-1.12, 11.14, 20.48], [-1.12, 13.84, 20.96], [1.12, 9.12, 21.44], [-3.36, 11.79, 21.92], [-3.36, 14.5, 22.37], [-1.12, 9.79, 22.87], [-1.12, 12.44, 23.34], [1.12, 7.77, 23.78], [1.12, 10.44, 24.42], [-3.36, 13.12, 24.74], [-1.12, 8.5, 25.15], [3.36, 8.53, 2.07], [1.12, 13.16, 2.52], [5.6, 10.49, 2.87], [5.6, 7.81, 3.46], [3.36, 12.49, 3.93], [3.36, 9.83, 4.38], [1.12, 14.54, 4.88], [1.12, 11.84, 5.34], [5.6, 9.16, 5.81], [3.36, 13.88, 6.29], [3.36, 11.17, 6.78], [3.36, 8.48, 7.26], [1.12, 13.19, 7.73], [5.6, 10.51, 8.22], [5.6, 7.81, 8.66], [3.36, 12.52, 9.17], [3.36, 9.87, 9.63], [1.12, 14.54, 10.07], [1.12, 11.87, 10.71], [5.6, 9.18, 11.03], [3.37, 13.8, 11.44], [3.36, 11.21, 12.15], [3.36, 8.46, 12.31], [5.57, 7.66, 13.62], [5.57, 10.38, 13.63], [1.12, 13.15, 13.9], [3.36, 8.44, 14.94], [3.37, 11.17, 15.12], [3.38, 13.78, 15.8], [5.6, 9.15, 16.22], [1.12, 11.83, 16.57], [1.12, 14.5, 17.16], [3.36, 9.83, 17.63], [3.36, 12.48, 18.08], [5.6, 7.77, 18.59], [5.6, 10.48, 19.04], [1.12, 13.15, 19.52], [3.36, 8.44, 19.99], [3.36, 11.14, 20.48], [3.36, 13.84, 20.96], [5.6, 9.12, 21.44], [1.12, 11.8, 21.92], [1.12, 14.5, 22.36], [3.36, 9.79, 22.87], [3.36, 12.44, 23.34], [5.6, 7.77, 23.78], [5.6, 10.44, 24.42], [1.12, 13.12, 24.74], [3.36, 8.5, 25.15], [1.12, 5.59, 13.63]], "top_of_the_easiest_route_A": [[3.36, 1.73, 0.2], [1.12, 6.44, 1.22], [1.12, 3.72, 1.44], [1.12, 3.67, 25.86], [1.12, 6.42, 26.01], [-1.12, 7.18, 27.31], [-1.12, 4.41, 27.35], [1.12, 9.16, 0.2], [-1.12, 13.87, 1.22], [-1.12, 11.15, 1.44], [-1.12, 11.1, 25.86], [-1.12, 13.86, 26.01], [-3.36, 14.61, 27.31], [-3.36, 11.84, 27.35], [5.6, 9.16, 0.2], [3.36, 13.87, 1.22], [3.36, 11.15, 1.44], [3.36, 11.1, 25.86], [3.36, 13.86, 26.01], [1.12, 14.61, 27.31], [1.12, 11.84, 27.35], [1.12, 1.1, 2.07], [-1.12, 5.73, 2.52], [3.36, 3.06, 2.87], [3.36, 0.38, 3.45], [1.12, 5.06, 3.93], [1.12, 2.4, 4.37], [-1.12, 7.12, 4.88], [-1.12, 4.41, 5.34], [3.36, 1.73, 5.81], [1.12, 6.45, 6.29], [1.12, 3.75, 6.77], [1.12, 1.05, 7.25], [-1.12, 5.76, 7.73], [3.36, 3.08, 8.21], [3.36, 0.38, 8.66], [1.12, 5.09, 9.17], [1.12, 2.42, 9.61], [-1.12, 7.1, 10.09], [-1.13, 4.42, 10.66], [3.36, 1.77, 11.02], [1.11, 6.38, 11.46], [1.15, 3.78, 12.13], [1.12, 1.02, 12.3], [3.35, 0.36, 13.62], [3.41, 3.05, 13.65], [-1.45, 5.71, 13.62], [1.12, 1.02, 14.93], [1.16, 3.75, 15.15], [1.11, 6.35, 15.77], [3.36, 1.72, 16.24], [-1.12, 4.39, 16.61], [-1.12, 7.06, 17.16], [1.13, 2.38, 17.64], [1.13, 5.04, 18.08], [3.36, 0.34, 18.6], [3.37, 3.04, 19.05], [-1.12, 5.72, 19.53], [1.12, 1.0, 20.0], [1.12, 3.7, 20.48], [1.12, 6.4, 20.96], [3.36, 1.68, 21.44], [-1.12, 4.36, 21.92], [-1.12, 7.06, 22.37], [1.12, 2.35, 22.88], [1.12, 5.0, 23.34], [3.36, 0.34, 23.78], [3.36, 3.01, 24.42], [-1.12, 5.68, 24.74], [1.12, 1.07, 25.15], [-1.12, 8.53, 2.07], [-3.36, 13.16, 2.52], [1.12, 10.49, 2.87], [1.12, 7.82, 3.46], [-1.12, 12.49, 3.92], [-1.12, 9.83, 4.37], [-3.36, 14.55, 4.88], [-3.36, 11.84, 5.34], [1.12, 9.16, 5.81], [-1.12, 13.88, 6.28], [-1.12, 11.18, 6.77], [-1.12, 8.48, 7.26], [-3.37, 13.19, 7.74], [1.12, 10.52, 8.21], [1.11, 7.81, 8.67], [-1.12, 12.53, 9.17], [-1.12, 9.88, 9.63], [-3.38, 14.54, 10.08], [-3.36, 11.87, 10.7], [1.12, 9.2, 11.03], [-1.14, 13.82, 11.44], [-1.11, 11.22, 12.16], [-1.12, 8.48, 12.31], [1.12, 7.74, 13.62], [1.13, 10.46, 13.65], [-3.25, 13.17, 13.87], [-1.12, 8.45, 14.94], [-1.1, 11.17, 15.14], [-1.12, 13.79, 15.78], [1.13, 9.16, 16.23], [-3.35, 11.82, 16.58], [-3.37, 14.5, 17.15], [-1.11, 9.82, 17.64], [-1.11, 12.48, 18.08], [1.12, 7.76, 18.58], [1.12, 10.47, 19.05], [-3.36, 13.15, 19.52], [-1.12, 8.43, 19.99], [-1.12, 11.13, 20.48], [-1.12, 13.83, 20.96], [1.12, 9.12, 21.44], [-3.36, 11.79, 21.92], [-3.36, 14.49, 22.37], [-1.12, 9.78, 22.88], [-1.12, 12.44, 23.34], [1.12, 7.77, 23.78], [1.12, 10.44, 24.42], [-3.36, 13.11, 24.74], [-1.12, 8.5, 25.15], [3.36, 8.53, 2.07], [1.12, 13.16, 2.52], [5.6, 10.49, 2.87], [5.6, 7.82, 3.45], [3.36, 12.49, 3.93], [3.36, 9.83, 4.37], [1.12, 14.54, 4.87], [1.12, 11.84, 5.34], [5.6, 9.16, 5.81], [3.36, 13.88, 6.28], [3.36, 11.18, 6.78], [3.36, 8.48, 7.26], [1.12, 13.2, 7.73], [5.6, 10.52, 8.21], [5.6, 7.81, 8.66], [3.35, 12.53, 9.17], [3.35, 9.87, 9.63], [1.12, 14.54, 10.07], [1.12, 11.88, 10.71], [5.61, 9.19, 11.03], [3.35, 13.83, 11.46], [3.36, 11.21, 12.14], [3.36, 8.46, 12.31], [5.61, 7.69, 13.61], [5.58, 10.4, 13.64], [1.16, 13.16, 13.92], [3.36, 8.45, 14.92], [3.38, 11.18, 15.13], [3.37, 13.8, 15.77], [5.62, 9.15, 16.23], [1.13, 11.83, 16.58], [1.13, 14.5, 17.16], [3.36, 9.82, 17.63], [3.36, 12.48, 18.08], [5.61, 7.76, 18.59], [5.6, 10.47, 19.05], [1.12, 13.15, 19.52], [3.36, 8.43, 19.99], [3.36, 11.13, 20.48], [3.36, 13.83, 20.96], [5.6, 9.12, 21.44], [1.12, 11.79, 21.92], [1.12, 14.49, 22.37], [3.36, 9.78, 22.87], [3.36, 12.43, 23.34], [5.6, 7.77, 23.78], [5.6, 10.44, 24.42], [1.12, 13.11, 24.74], [3.36, 8.5, 25.15], [0.43, 5.04, 13.66]]}, "run_times": ["search for forms and paths on the learned potential PET-MAD, 22 runs (128 to 169 atoms): 2 to 2,323 s each on 8 vCPUs (AMD EPYC, Intel Xeon).", "search for forms and paths on the learned potential PET-MAD (169 atoms): 5,631 s on 16 vCPUs (AMD EPYC).", "force constants on the learned potential PET-MAD, from which DFT's optimiser starts, 19 runs (168 to 169 atoms): 39 to 231 s each on 8 vCPUs (AMD EPYC, Intel Xeon).", "r²SCAN relaxations of forms, paths and saddles in the DFT code, 22 runs (168 to 169 atoms): 15 to 223 s each on one H100.", "r²SCAN single point, with a search for lower electronic states, in the DFT code, 21 runs (128 to 169 atoms): 38 to 64 s each on one H100.", "PBEsol stresses of the perfect crystal, for its lattice, in the DFT code (1 atoms): 4 s on 16 vCPUs (AMD EPYC).", "PBEsol single point, with a search for lower electronic states, in the DFT code, 7 runs (129 to 169 atoms): 16 to 39 s each on one H100.", "RPBE stresses of the perfect crystal, for its lattice, in the DFT code (1 atoms): 5 s on 16 vCPUs (AMD EPYC).", "RPBE single point, with a search for lower electronic states, in the DFT code, 7 runs (129 to 169 atoms): 18 to 39 s each on one H100.", "r²SCAN relaxations of forms, paths and saddles in the DFT code, 3 runs (128 to 129 atoms): 402 to 772 s each on 8 vCPUs (AMD EPYC 9755).", "PBEsol single point, with a search for lower electronic states, in the DFT code, 2 runs (128 atoms): 151 to 224 s each on 16 vCPUs (Intel Xeon, Intel Xeon 6975P-C).", "RPBE single point, with a search for lower electronic states, in the DFT code, 2 runs (128 atoms): 161 to 292 s each on 16 vCPUs (Intel Xeon, Intel Xeon 6975P-C).", "r²SCAN single point, with a search for lower electronic states, in the DFT code (128 atoms): 710 s on 16 vCPUs (Intel Xeon)."]}